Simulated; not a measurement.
{"material": "amorphous SiO₂/largely crystalline HfO₂ with an oxide layer of 50% Al and 50% Mg, at 3.6×10¹⁴ cations/cm²", "family": "thinner and thicker dipole layers between amorphous silica and largely crystalline hafnia", "design": {"dopant": "Mg", "codopant": "Al", "share": 50, "cations": 4}, "added_cations_1e14_per_cm2": {"Al": 1.81, "Mg": 1.81}, "method": "Learned potentials made this structure. NEP89 quenched the two films, and PET-MAD relaxed them, and then, with every mass set to 25 u, melted the middle of the stack at 5000 K, held it at 3200 K for 4.5 ps, cooled it to 1400 K in 9 ps and then to 100 K, and relaxed it. r²SCAN at 500 eV (PAW, Γ point, dipole correction) then relaxed it for up to 12 steps, towards 0.12 eV/Å. Atoms tagged 0 stayed where the potentials put them, and those tagged 2 moved as one body. The undoped stacks' and crystalline oxides' values were calculated beforehand in the DFT code, with the same PAW files. A threshold shift is the vacuum step of a blank, which is the same stack with a layer of HfO₂, less this stack's. The blank's layer has as many cations as this one. What HSE06 adds to the blank is taken from a blank with eight. No cell was tested for whether bonds still join the silica to the hafnia.", "check_against_measurements": "At this dose the method failed its check. With La, Al and Y, mean shifts from the blank were 0.165 V off, where predicting no shift gives 0.166, though the three came out in the measured order. From the stack with no layer, which wasn't the check's zero, they were 0.05 V off. The measured values were interpolated or scaled from other doses, and the other elements and quantities are unchecked at this one. Measured with Al alone, in other stacks: +40 mV for each 10¹⁴/cm² (Suarez-Segovia et al., IEEE Electron Device Letters), and +0.12 V for 0.56 nm of its oxide (Zheng et al., IEEE Transactions on Electron Devices, 2022). Measured with Mg alone, in other stacks: −0.2 V (Ritzenthaler et al., ICICDT 2015) and −0.5 V (Sato et al., VLSI Symposium 2008), both at unknown doses.", "limits": "There is no silicon channel, gate metal or fixed charge, and the layer was put at the interface by hand. The potentials have no explicit long-range electrostatics. PET-MAD's energies favour large dipoles more than r²SCAN's do, so it probably exaggerates differences between layers. The slab's free faces can set its gap. The melt's height is fixed by an assumed volume for each oxide, which the added thickness mostly repeats.", "note": "This is one small glass. Its step scatters from glass to glass by 0.6 to 1.2 V, depending on the layer, so only the mean of many is a prediction. A state's shares are as the DFT code divides it among the atoms, and another division would give other shares.", "zero_of_the_shifts": "The blank only adds HfO₂ to HfO₂, which should shift nothing, yet its vacuum step lies 0.21 ± 0.05 V from that of the stack with no layer, for an unknown cause. So the zero of these shifts is unsure by about that much, and those from the blank were mostly more negative than the measured ones. This layer's mean shift is negative from the blank and positive from the stack with no layer, so the calculation doesn't show which way it moves a threshold.", "threshold_shift_of_all_cells_V": {"mean": -0.054, "standard_error": 0.075, "cells": 126, "mean_from_the_stack_with_no_layer": 0.156}, "r2SCAN": {"vacuum_step_hafnia_less_silica_eV": -1.089, "slab_gap_eV": 4.313, "highest_filled_state_shares": {"O": 0.94, "Si": 0.0, "Hf": 0.04, "Al": 0.01, "Mg": 0.01}, "lowest_empty_state_shares": {"O": 0.4, "Si": 0.0, "Hf": 0.6, "Al": 0.0, "Mg": 0.0}, "threshold_shift_V": -0.1, "largest_force_left_eV_per_angstrom": 0.096, "dopants": {"Al": {"effective_coordination_number": 4.32, "oxygen_bond_angstrom": 1.81, "share_of_its_oxygens_on_Si": 0.44, "share_of_its_oxygens_on_Hf": 0.67}, "Mg": {"effective_coordination_number": 4.6, "oxygen_bond_angstrom": 2.053, "share_of_its_oxygens_on_Si": 0.38, "share_of_its_oxygens_on_Hf": 0.88}}, "Si_O_Si_bridges": 43, "oxygens_on_one_Si": 10, "O_O_bonds": 0}, "structure_from_the_learned_potentials": {"cell_angstrom": [10.5, 10.5, 27.0], "elements": "O O Si O O O O O O O Si O O O Si Si O O Si Si O O Si Si O O Si O Si Si O Si Si Si Si Si O Si Si O Si O Si O O O O O Si O O O O O O Si O O O O O O O Si O O Si O O O O O O Hf Hf Hf O O O Hf O O O O O Hf O O O Hf Hf Hf O O O Hf O O O O O Hf O O O O O O O Hf O O O O Hf O Hf O O Hf Hf O O O Hf O O O O O Hf O Hf Hf Hf Hf O Hf O O O Hf O Hf Al O Al Mg Mg O O O O", "tags": "101000101101001011110110100000111000111111111010111100001000001000010111221122212111221111121222212112122121221211111212211122222221111211122221111111111", "positions_angstrom": [[8.551, 8.75, 9.881], [10.096, 2.97, 5.929], [2.78, 1.449, 12.425], [10.276, 7.886, 8.052], [8.275, 9.634, 7.409], [0.673, 5.413, 7.171], [8.932, 5.685, 9.719], [6.567, 9.819, 5.264], [1.379, 6.256, 9.601], [1.58, 0.334, 12.429], [7.968, 6.648, 6.278], [5.804, 6.71, 13.381], [10.433, 0.871, 7.474], [6.603, 4.826, 8.27], [6.453, 7.241, 11.998], [10.237, 1.318, 5.919], [9.801, 2.482, 15.745], [9.233, 2.258, 13.079], [8.18, 1.038, 12.895], [2.446, 5.5, 10.536], [8.426, 7.992, 5.422], [3.416, 1.646, 10.924], [9.412, 3.277, 14.38], [3.906, 7.888, 7.828], [3.762, 6.376, 11.011], [9.047, 0.356, 5.295], [1.273, 0.52, 8.305], [5.052, 3.951, 6.449], [8.095, 9.594, 5.796], [8.754, 8.41, 8.361], [5.809, 1.936, 15.304], [3.959, 8.042, 10.822], [3.144, 2.519, 9.576], [2.573, 0.771, 5.765], [4.541, 2.48, 6.9], [5.128, 10.182, 5.929], [2.652, 8.625, 11.469], [0.899, 3.962, 12.412], [8.726, 9.128, 11.422], [7.855, 8.028, 12.245], [7.326, 5.17, 9.723], [5.378, 8.37, 11.492], [5.553, 0.982, 13.976], [2.927, 4.092, 9.954], [1.902, 5.268, 12.095], [2.347, 10.496, 7.2], [6.556, 6.098, 10.808], [4.578, 6.407, 7.679], [9.399, 4.105, 9.889], [0.064, 3.801, 10.992], [8.074, 4.145, 14.542], [7.851, 3.684, 10.305], [7.896, 7.128, 7.847], [5.435, 1.147, 6.611], [3.135, 2.264, 6.103], [9.962, 4.317, 6.892], [8.265, 0.18, 11.528], [4.354, 2.448, 8.506], [2.32, 7.533, 7.59], [6.473, 6.124, 5.921], [8.878, 5.3, 6.168], [1.109, 0.936, 5.084], [4.107, 8.473, 9.291], [0.96, 6.769, 8.065], [9.624, 3.639, 8.338], [4.681, 8.892, 6.815], [5.628, 5.337, 7.072], [1.799, 1.959, 8.893], [3.78, 10.468, 5.005], [10.263, 9.108, 11.952], [1.982, 2.822, 12.748], [1.046, 10.038, 9.533], [5.598, 5.675, 19.984], [6.853, 2.173, 21.566], [5.474, 2.0, 17.681], [6.234, 3.914, 15.123], [8.321, 5.677, 20.171], [5.599, 2.174, 19.983], [5.561, 0.424, 21.94], [1.821, 7.121, 15.596], [5.559, 7.43, 21.94], [6.051, 10.006, 14.305], [6.598, 3.582, 17.168], [1.308, 3.652, 17.389], [0.306, 3.926, 21.932], [9.437, 7.426, 20.458], [4.974, 5.284, 16.076], [9.549, 9.135, 16.155], [9.444, 0.477, 18.329], [2.868, 0.228, 16.582], [0.216, 9.85, 14.153], [6.855, 9.172, 21.566], [6.673, 1.628, 12.967], [3.073, 2.176, 20.18], [5.601, 9.17, 19.982], [9.436, 3.925, 20.458], [0.307, 0.425, 21.933], [6.711, 0.449, 17.376], [8.323, 9.174, 20.172], [4.347, 4.024, 18.358], [1.819, 8.757, 16.866], [4.185, 7.428, 20.47], [2.502, 5.118, 14.913], [8.002, 7.424, 21.988], [2.748, 3.926, 21.992], [1.365, 0.676, 17.825], [5.56, 3.928, 21.941], [2.145, 6.01, 17.383], [8.0, 3.926, 21.984], [1.598, 9.174, 21.565], [9.517, 3.911, 18.366], [0.306, 7.425, 21.933], [1.559, 0.37, 15.096], [8.726, 0.028, 14.075], [0.236, 5.486, 17.845], [4.901, 4.123, 13.646], [10.398, 2.199, 17.682], [0.349, 5.67, 19.976], [9.73, 7.524, 18.327], [1.599, 5.673, 21.564], [6.854, 5.676, 21.565], [4.914, 7.336, 18.28], [4.28, 0.335, 18.365], [7.019, 8.381, 16.432], [9.436, 0.426, 20.459], [3.071, 9.178, 20.18], [2.747, 0.426, 21.995], [3.072, 5.677, 20.178], [0.346, 2.173, 19.978], [8.002, 0.424, 21.987], [4.187, 0.426, 20.471], [4.372, 9.403, 16.26], [5.942, 5.573, 17.878], [0.19, 9.402, 17.856], [5.618, 9.202, 17.786], [4.187, 3.928, 20.468], [0.816, 8.057, 14.189], [3.81, 5.706, 13.481], [3.543, 7.404, 14.516], [0.348, 9.171, 19.978], [8.319, 2.175, 20.171], [1.6, 2.175, 21.564], [2.745, 7.426, 21.993], [3.093, 4.243, 16.72], [8.694, 7.445, 16.714], [4.015, 1.102, 13.422], [1.283, 9.614, 11.177], [5.305, 8.28, 14.832], [7.691, 10.122, 15.749], [3.641, 2.198, 16.587], [7.703, 6.087, 17.29], [10.251, 6.42, 16.15], [0.04, 4.271, 13.721]]}, "structure_after_r2SCAN": {"cell_angstrom": [10.5, 10.5, 27.0], "elements": "O O Si O O O O O O O Si O O O Si Si O O Si Si O O Si Si O O Si O Si Si O Si Si Si Si Si O Si Si O Si O Si O O O O O Si O O O O O O Si O O O O O O O Si O O Si O O O O O O Hf Hf Hf O O O Hf O O O O O Hf O O O Hf Hf Hf O O O Hf O O O O O Hf O O O O O O O Hf O O O O Hf O Hf O O Hf Hf O O O Hf O O O O O Hf O Hf Hf Hf Hf O Hf O O O Hf O Hf Al O Al Mg Mg O O O O", "tags": "101000101101001011110110100000111000111111111010111100001000001000010111221122212111221111121222212112122121221211111212211122222221111211122221111111111", "positions_angstrom": [[8.438, 8.676, 9.864], [10.096, 2.97, 5.929], [2.582, 1.497, 12.348], [10.276, 7.886, 8.052], [8.275, 9.634, 7.409], [0.673, 5.413, 7.171], [8.863, 5.679, 9.745], [6.567, 9.819, 5.264], [1.316, 6.272, 9.599], [1.399, 0.418, 12.248], [7.968, 6.648, 6.278], [5.638, 6.698, 13.396], [10.433, 0.871, 7.474], [6.603, 4.826, 8.27], [6.296, 7.233, 12.013], [10.237, 1.318, 5.919], [9.288, 2.484, 15.499], [8.856, 2.331, 12.807], [7.812, 1.102, 12.664], [2.363, 5.496, 10.526], [8.426, 7.992, 5.422], [3.379, 1.737, 10.936], [9.037, 3.314, 14.121], [3.906, 7.888, 7.828], [3.65, 6.386, 11.04], [9.047, 0.356, 5.295], [1.273, 0.52, 8.305], [5.052, 3.951, 6.449], [8.095, 9.594, 5.796], [8.754, 8.41, 8.361], [5.57, 2.043, 15.154], [3.812, 8.051, 10.829], [3.128, 2.551, 9.558], [2.573, 0.771, 5.765], [4.541, 2.48, 6.9], [5.128, 10.182, 5.929], [2.474, 8.616, 11.421], [0.746, 3.982, 12.368], [8.483, 9.171, 11.366], [7.678, 8.063, 12.246], [7.26, 5.176, 9.748], [5.21, 8.376, 11.553], [5.268, 1.063, 13.86], [2.887, 4.129, 9.896], [1.754, 5.276, 12.048], [2.347, 10.496, 7.2], [6.454, 6.11, 10.808], [4.578, 6.407, 7.679], [9.316, 4.092, 9.868], [-0.004, 3.763, 10.924], [7.75, 4.256, 14.25], [7.771, 3.674, 10.287], [7.896, 7.128, 7.847], [5.435, 1.147, 6.611], [3.135, 2.264, 6.103], [9.962, 4.317, 6.892], [7.905, 0.182, 11.338], [4.354, 2.448, 8.506], [2.32, 7.533, 7.59], [6.473, 6.124, 5.921], [8.878, 5.3, 6.168], [1.109, 0.936, 5.084], [4.066, 8.463, 9.303], [0.96, 6.769, 8.065], [9.624, 3.639, 8.338], [4.681, 8.892, 6.815], [5.628, 5.337, 7.072], [1.795, 1.957, 8.883], [3.78, 10.468, 5.005], [10.014, 9.264, 11.893], [1.817, 2.862, 12.748], [0.978, 10.007, 9.483], [5.034, 5.75, 19.706], [6.289, 2.248, 21.287], [5.004, 2.078, 17.44], [5.958, 4.04, 14.962], [7.757, 5.752, 19.892], [5.034, 2.249, 19.705], [4.997, 0.5, 21.662], [1.49, 7.184, 15.389], [4.995, 7.505, 21.661], [5.779, 10.097, 14.2], [6.105, 3.692, 17.022], [0.795, 3.681, 17.085], [-0.258, 4.001, 21.654], [8.873, 7.501, 20.18], [4.489, 5.348, 15.745], [9.143, 9.186, 15.857], [8.927, 0.513, 18.031], [2.402, 0.304, 16.336], [-0.244, 9.818, 14.059], [6.291, 9.247, 21.287], [6.3, 1.668, 12.749], [2.509, 2.251, 19.901], [5.037, 9.246, 19.704], [8.871, 4.001, 20.179], [-0.257, 0.5, 21.654], [6.245, 0.539, 17.234], [7.759, 9.25, 19.893], [3.815, 4.124, 18.079], [1.38, 8.82, 16.664], [3.621, 7.503, 20.192], [2.09, 5.187, 14.703], [7.438, 7.499, 21.71], [2.183, 4.001, 21.714], [0.871, 0.738, 17.581], [4.995, 4.003, 21.662], [1.665, 6.035, 17.162], [7.436, 4.001, 21.706], [1.034, 9.25, 21.287], [9.004, 3.975, 18.086], [-0.259, 7.5, 21.654], [1.077, 0.45, 14.883], [8.339, 0.128, 13.872], [-0.246, 5.534, 17.566], [4.655, 4.082, 13.459], [9.887, 2.251, 17.436], [-0.215, 5.745, 19.698], [9.16, 7.595, 18.053], [1.035, 5.748, 21.286], [6.29, 5.751, 21.287], [4.391, 7.429, 17.976], [3.763, 0.422, 18.107], [6.612, 8.515, 16.285], [8.872, 0.501, 20.181], [2.506, 9.253, 19.901], [2.182, 0.501, 21.716], [2.507, 5.752, 19.9], [-0.218, 2.249, 19.699], [7.438, 0.499, 21.709], [3.623, 0.501, 20.192], [3.94, 9.526, 15.999], [5.392, 5.673, 17.602], [-0.277, 9.466, 17.608], [5.139, 9.305, 17.551], [3.623, 4.003, 20.19], [0.475, 8.055, 13.988], [3.618, 5.712, 13.482], [3.228, 7.481, 14.377], [-0.216, 9.246, 19.699], [7.755, 2.25, 19.893], [1.036, 2.25, 21.286], [2.181, 7.501, 21.714], [2.583, 4.241, 16.459], [8.206, 7.471, 16.442], [3.703, 1.093, 13.443], [1.107, 9.621, 11.143], [4.974, 8.39, 14.65], [7.311, 10.261, 15.603], [3.214, 2.253, 16.293], [7.119, 6.111, 16.834], [9.765, 6.478, 15.91], [-0.231, 4.252, 13.596]]}, "run_times": ["melt and quench of 2 cells with the learned potential PET-MAD, 64 runs (153 atoms): 1,910 to 5,342 s each on 4 vCPUs (AMD EPYC, Intel Xeon).", "r²SCAN relaxation, 128 runs (153 atoms): 105 to 599 s each on 16 vCPUs (AMD EPYC, Intel Xeon).", "HSE06 single point, 3 runs (153 atoms): 315 to 392 s each on 16 vCPUs (AMD EPYC)."]}